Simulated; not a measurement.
{"formula": "ZnInGaO4", "space_group": "Cmcm", "property": "point defect", "of": {"defect": "Mn on Zn's site"}, "method": {"name": "HSE06 supercell at one k-point, with the atoms held where r²SCAN left them after a search in PBEsol, and corrected for its size", "program": "VASP 6.6.1, with our DFT code for the band gap and the permittivities, and pydefect 0.10.1 for the correction", "known_error": "Twelve levels of V to Ni in five semiconductors, none an oxide or halide, lay 0.2 eV too near the valence band on average and up to 0.75."}, "notes": ["Charges from +3 to −1 were calculated, in a supercell of 84 atoms whose images lie 9.8 Å apart. There, at one mean-value k-point, away from Γ, VASP relaxed 27 defect structures with PBEsol, and then, with r²SCAN, the best at each charge that the defect held. A relaxation stops, often at its first step in the second functional, once it is predicted to gain under 4 meV more in the first or 8 meV in the second, and that gain is counted. One that runs out of steps may have up to 50 meV left. The size correction (after Kumagai and Oba) uses a static permittivity of 9 to 23 by axis.", "Only the nearest neighbours are listed, so longer bonds may be left out.", "The remaining notes are on the crystal's structure and ground state.", "The gap of an oxide of Zn, Cd, In or tetravalent Sn in r²SCAN is often half the real one."], "caution": "Some of these results are doubtful; see the notes after them.", "structure": {"cell": {"a": 5.797, "b": 8.96, "c": 6.419}, "sites": [["Zn", "4c", 0, 0.3383, 0.25], ["In", "4a", 0, 0, 0], ["Ga", "4c", 0, 0.6536, 0.25], ["O", "8f", 0, 0.2367, 0.5119], ["O", "8g", 0.2389, 0.5086, 0.25]], "relaxed_in": "r²SCAN", "starting_structure": "a calculated one from the Alexandria database"}, "values": {"host_band_gap_eV": 2.74, "stable_charges": [2, 1, 0], "transition_levels": [{"charges": "+2/+1", "above_valence_band_eV": 0.11, "below_conduction_band_eV": 2.63}, {"charges": "+1/0", "above_valence_band_eV": 1.09, "below_conduction_band_eV": 1.65}]}, "ground_state": {"method": "r²SCAN", "program": "our DFT code", "energy_above_hull_meV_per_atom": 62, "magnetic_order": "none"}, "notes_on_the_results": {"notes": ["VASP then ran HSE06 on four of the defect's structures and on the perfect cell, with the atoms held. Those are the states that were stable in r²SCAN or might become so, and the hybrid hasn't tested any other charge. The valence-band top is the perfect cell's highest level, moved by r²SCAN's step from its k-point to the true top, and the gap of 2.7 eV is HSE06's by our DFT code.", "As the Fermi level rises through the gap, the defect's charge goes from +2 to +1, then 0. (+2/+1) lies 0.11 eV above the valence-band top and 2.63 eV below the conduction-band bottom. (+1/0) lies 1.09 eV above the valence-band top and 1.65 eV below the conduction-band bottom. No negative state was found to be stable in the gap.", "Counting from the valence-band top, the study from r²SCAN's energies, in the same gap, has (+3/+2) at 0.10 eV; (+2/+1) at 0.72 eV; (+1/0) at 1.51 eV.", "At a charge of +2, with three unpaired electrons and 92% of the atoms' spin on one Mn, it has 4 O at 1.79 to 1.83 Å, where Zn had 4 O at 1.91 to 2.06 Å. At a charge of +1, with four unpaired electrons and 96% of the atoms' spin on one Mn, it has 4 O at 1.83 to 2.04 Å, where Zn had 4 O at 1.91 to 2.06 Å. At a charge of 0, with five unpaired electrons and 96% of the atoms' spin on one Mn, it has 4 O at 1.96 to 2.12 Å, where Zn had 4 O at 1.91 to 2.06 Å.", "At a charge of +3, HSE06 leaves a force of 1.0 eV/Å, net of any in the perfect cell, on an atom of a localised state that misses being stable by 0.48 eV, so that state might gain up to some tenths of an eV by relaxing.", "Where Mn has a partly filled d or f shell, its levels are less sure, since its structures and spins are r²SCAN's, and a hybrid too can misplace such a shell. That near the valence-band top, and at so high a charge, (+2/+1) may not lie in the gap at all, given the error of the correction for the cell's size.", "HSE06 often makes so wide a gap too narrow, by a few tenths of an eV or, in the widest, by over 2 eV, so levels may lie further from one edge or both than is given, and one just inside the true gap may be missed.", "The remaining notes are on the crystal's structure and ground state.", "Another structure of this formula, one from the Materials Project in space group R3m, lies 40 meV per atom below the crystal."]}, "run_times": {"this_property": ["Our DFT code, r²SCAN single point (14 atoms, 60 k-points): 9 s on 4 vCPUs (AMD EPYC).", "Our DFT code, HSE06 single point (14 atoms, 64 k-points): 37 s on 16 vCPUs (AMD EPYC).", "Our DFT code, r²SCAN single point with band energies (14 atoms, 180 k-points, bands at 4 k-points): 11 s on 4 vCPUs (AMD EPYC).", "Our DFT code, r²SCAN DFPT Γ-point phonons, permittivity and Born charges with their ground state (14 atoms, 96 k-points, further k-points of its own for the field's response): 45 s on 16 vCPUs (AMD EPYC).", "pydefect, finite-size charge corrections, 29 runs: 2 to 3 s each on 4 vCPUs (AMD EPYC), summing to 80 s.", "Its runs, timed or not, include those on the perfect crystal, and the semilocal search for the defect's structures."]}}